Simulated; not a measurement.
{"formula": "TiSnO3", "space_group": "R-3", "property": "self-trapping of a carrier as a small polaron", "of": {"carrier": "hole"}, "method": {"name": "r²SCAN+rVV10 supercell at one k-point, searched from several distortions in PBEsol, with the carrier's self-interaction avoided by taking its energy from an orbital of the distorted, neutral cell and its forces from a run with a twentieth of it", "program": "VASP 6.6.1, with our DFT code for the permittivities", "known_error": "In 34 cases in oxides and halides, of which only three were free holes, it agreed with measurement on whether a carrier traps itself."}, "notes": ["A starting distortion around a single atom was calculated for Sn and O, and for no other element.", "The values leave out spin–orbit coupling.", "The remaining notes are on the crystal's structure and ground state.", "The gap in r²SCAN+rVV10 is typically 20 to 30% too narrow, by our tests."], "values": {"trapping_energy_eV": 0.0}, "structure": {"cell": {"a": 5.061, "c": 20.541}, "sites": [["Ti", "6c", 0, 0, 0.1701], ["Sn", "6c", 0, 0, 0.393], ["O", "18f", 0.0012, 0.3554, 0.5519]], "relaxed_in": "r²SCAN+rVV10", "starting_structure": "a calculated one from the Materials Project"}, "ground_state": {"method": "r²SCAN+rVV10", "program": "our DFT code", "energy_above_hull_meV_per_atom": 27, "magnetic_order": "none"}, "notes_on_the_results": {"notes": ["The supercell has 60 atoms, and its images lie 10.1 Å apart. In that cell, at one mean-value k-point, away from Γ, VASP relaxed five starting distortions with PBEsol, in which none bound the hole, and then the likeliest of them with r²SCAN+rVV10. In r²SCAN+rVV10, at that k-point, the undistorted cell's highest filled orbital is 57% on Sn and 38% on O, counting only what lies within spheres about the atoms.", "No self-trapped hole was found. From the likeliest starting structure it spread too far to count as localised in both functionals, even when the forces that it exerts on the atoms were artificially increased. So the trapping energy is given as 0. A large polaron, wider than the cell, isn't ruled out."]}, "run_times": {"this_property": ["Our DFT code, r²SCAN single point, 2 runs (10 atoms): 6 s (81 k-points) and 10 s (256 k-points) on 4 vCPUs (AMD EPYC).", "Our DFT code, r²SCAN single point with band energies, 3 runs (10 atoms, 81 k-points): from 8 s (bands at 33 k-points) to 10 s (bands at 69 k-points) on 4 vCPUs (AMD EPYC), summing to 26 s.", "Our DFT code, r²SCAN DFPT Γ-point phonons, permittivity and Born charges with their ground state (10 atoms, 108 k-points, further k-points of its own for the field's response): 67 s on 4 vCPUs (Intel Xeon 6975P-C).", "pydefect, finite-size charge corrections: 2 s on 4 vCPUs (AMD EPYC)."]}}